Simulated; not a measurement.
{"formula": "Y3Zn2Ga7", "space_group": "Cmmm", "property": "plasma frequency and Fermi velocity", "method": {"name": "r²SCAN", "program": "The DFT code and BoltzTraP2 26.3.1", "known_error": "In our tests on 28 metals, its plasma frequencies missed the measured ones by 13% in the median and were mostly too high, most of all in the magnets Fe and FeSn, at 1.7 and 2.6 times the measured."}, "notes": ["BoltzTraP2 interpolated the bands from 1105 irreducible k-points. The sums over the Fermi surface are at 300 K, without spin–orbit coupling. The plasma frequency is Drude's, unscreened. All electrons are taken to have one mean free path λ, which isn't calculated. Correlations that make electrons heavier are left out."], "values": {"plasma_frequency_eV": 4.77, "rms_fermi_velocity_1e5_m_per_s": 6.68, "resistivity_times_mean_free_path_1e-16_ohm_m2": 15.3, "lowest_plasma_frequency_eV": 3.37, "highest_plasma_frequency_eV": 5.47, "resistivity_times_mean_free_path_along_best_axis_1e-16_ohm_m2": 12.4, "resistivity_times_mean_free_path_along_worst_axis_1e-16_ohm_m2": 26.5}, "structure": {"cell": {"a": 4.165, "b": 26.578, "c": 4.153}, "sites": [["Y", "2a", 0, 0, 0], ["Y", "4j", 0, 0.3156, 0.5], ["Zn", "4i", 0, 0.1365, 0], ["Ga", "2c", 0.5, 0, 0.5], ["Ga", "4i", 0, 0.2267, 0], ["Ga", "4i", 0, 0.4162, 0], ["Ga", "4j", 0, 0.0832, 0.5]], "relaxed_in": "r²SCAN", "starting_structure": "a calculated one from the Alexandria database"}, "ground_state": {"method": "r²SCAN", "program": "dft", "energy_above_hull_meV_per_atom": 63, "magnetic_order": "none"}, "notes_on_the_results": {"notes": ["The plasma frequency is 5.47 eV along a, 5.21 along c and 3.37 along b, with a root mean square of 4.77. On their own k-mesh, these sums have 0.37 states per eV and atom at the Fermi level.", "The resistivity times λ is 12.4 × 10⁻¹⁶ Ω m² along a, 13.0 along c and 26.5 along b, with a harmonic mean of 15.3."]}, "run_times": {"this_property": ["r²SCAN single point with band energies, 7 runs (12 atoms, 196 k-points): from 11 s (bands at 75 k-points) to 47 s (bands at 1,105 k-points) on 16 vCPUs (AMD EPYC), summing to 3.0 min.", "BoltzTraP2, band interpolation and Boltzmann transport, 4 runs (12 atoms, 6 bands): from 4 s (75 irreducible k-points) to 13 s (1,105 irreducible k-points) on 4 vCPUs (AMD EPYC), summing to 31 s.", "Together these used 49 vCPU-minutes."]}}